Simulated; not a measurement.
{"formula": "SrPbO3", "space_group": "Pnma", "property": "relaxed structure and ground state", "method": {"name": "vdW-DF-cx", "program": "VASP 6.6.1", "in_general": "The crystal is relaxed with density functional theory in VASP, a plane-wave PAW code, using vdW-DF-cx, a nonlocal van der Waals functional, with spin. DFT starts from a learned potential's guess (PET-MAD or PET-OMat) where that lies near the starting structure, and from the starting structure too where the guess goes far. A few collinear magnetic orders are tried wherever a moment survives, and the relaxation keeps the starting symmetry unless such an order lowers it. All this is at 0 K, for perfectly ordered crystals, without zero-point energy, spin–orbit coupling or a Hubbard U. VASP gives the energies, forces and stresses, and our own optimiser moves the atoms and the cell, with the stress corrected for the finite cutoff."}, "structure": {"cell": {"a": 6.042, "b": 8.362, "c": 5.879}, "sites": [["Sr", "4c", 0.0525, 0.25, 0.486], ["Pb", "4a", 0, 0, 0], ["O", "4c", 0.4597, 0.25, 0.603], ["O", "8d", 0.2025, 0.5539, 0.6989]], "relaxed_in": "vdW-DF-cx", "starting_structure": "a measured one from the Crystallography Open Database", "before_relaxation": {"space_group": "Pnma", "cell": {"a": 5.964, "b": 8.32, "c": 5.86}, "sites": [["Sr", "4c", 0.0453, 0.25, 0.4879], ["Pb", "4a", 0, 0, 0], ["O", "4c", 0.4654, 0.25, 0.6129], ["O", "8d", 0.204, 0.553, 0.7046]]}}, "values": {"volume_Å3_per_atom": 14.85, "density_g_per_cm3": 7.67, "formation_energy_eV_per_atom": -1.853, "band_gap_eV": 0.87, "least_direct_gap_eV": 0.87, "magnetic_order": "none"}, "measured": ["Measured at an unlisted temperature: a = 5.964 Å, b = 8.320 Å and c = 5.860 Å (Zeitschrift für Naturforschung B 30, 277, 1975; COD 2002889). The relaxed volume is 2.1% larger. In the measured cell, the relaxed fractional coordinates put every atom within 0.07 Å of its measured place."], "notes_on_the_results": {"notes": ["Relaxed SrPbO₃: space group Pnma, 20 atoms in the primitive cell, 14.85 Å³ per atom, 7.67 g/cm³", "Neighbours: Sr has 8 O at 2.48 to 2.97 Å [1 more O at 3.51 Å]. Pb has 6 O (4 at 2.19 and 2 at 2.20 Å) [PbO₆ octahedron]. O1 has 2 Pb at 2.19 Å (145° apart) and 2 Sr at 2.48 and 2.55 Å. O2 has 2 Pb at 2.19 and 2.20 Å (148° apart) and 3 Sr (1 at 2.50, 1 at 2.78 and 1 at 2.97 Å). The shortest Sr–Pb distance is 3.42 Å.", "Formation energy: −1.853 eV per atom, from fcc Sr (space group Fm-3m), fcc Pb (space group Fm-3m) and O₂ molecules.", "Magnetism: no moments survive from a start with parallel spins.", "Band gap (vdW-DF-cx): 0.87 eV, direct, at Γ."]}, "run_times": {"this_calculation": ["VASP, vdW-DF-cx single point, 2 runs (20 atoms): 80 s (3×3×3 k-mesh, spin-polarised, light settings) and 98 s (72 k-points) on 32 vCPUs (AMD EPYC).", "The learned potential PET-OMat, finite-difference Hessian to precondition DFT's relaxation (20 atoms): 11 s on 4 vCPUs (AMD EPYC).", "VASP, vdW-DF-cx relaxation (20 atoms, 36 k-points, 4 steps): 3.5 min on 32 vCPUs (AMD EPYC).", "VASP, vdW-DF-cx single point with band energies (20 atoms, 72 k-points, bands at 115 k-points): 6.2 min on 32 vCPUs (AMD EPYC).", "Together these used 6.8 vCPU-hours."]}}